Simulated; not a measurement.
{"formula": "Sr2ZrSnO6", "space_group": "P2_1/c", "property": "band gap", "method": {"name": "HSE06, without phonons or spin–orbit coupling, but for the values that name the coupling", "program": "dft"}, "notes": ["HSE06's band edges were sought on its k-mesh, at points where the ground state's bands lie at or near their edges, and where its own levels pointed to a narrower gap. So a place that symmetry doesn't fix is usually taken from those bands, and is only rough.", "The change that spin–orbit coupling makes to the gap is from HSE06 made self-consistent with it.", "Coordinates of k are in the reciprocal axes of the conventional cell."], "values": {"band_gap_eV": 5.93, "gap_type": "indirect", "valence_top_at": "near k = (0.34, 0.31, −0.39)", "conduction_bottom_at": "Γ", "least_direct_gap_eV": 6.0, "least_direct_gap_at": "Γ", "band_gap_with_spin_orbit_eV": 5.93, "least_direct_gap_with_spin_orbit_eV": 6.01}, "structure": {"cell": {"a": 5.761, "b": 5.783, "c": 9.977, "beta": 125.22}, "sites": [["Sr", "4e", 0.2561, 0.026, 0.7504], ["Zr", "2a", 0, 0, 0], ["Sn", "2d", 0.5, 0, 0.5], ["O", "4e", 0.1842, 0.014, 0.2517], ["O", "4e", 0.256, 0.7172, 0.0357], ["O", "4e", 0.3188, 0.22, 0.0352]], "relaxed_in": "r²SCAN", "starting_structure": "a calculated one from the Alexandria database"}, "ground_state": {"method": "r²SCAN", "program": "dft", "energy_above_hull_meV_per_atom": 0, "band_gap_eV": 4.86, "band_gap_with_spin_orbit_eV": 4.87, "magnetic_order": "none"}, "notes_on_the_results": {"on_the_method": {"known_error": "In our tests on crystals other than halides to which it gave 4 to 6 eV, HSE06 missed 14 measured band gaps by 0.4 eV on average, nearly always too narrow, and 28 edges of absorption by as much, either way."}}, "run_times": {"this_property": ["HSE06 single point with band energies, 2 runs (20 atoms): 23 s (18 k-points, bands at 1 k-point) and 24 s (24 k-points, bands at 6 k-points) on 16 vCPUs (AMD EPYC).", "HSE06+SOC single point with band energies (20 atoms, 18 k-points, bands at 1 k-point): 81 s on 32 vCPUs (AMD EPYC).", "Together these used 56 vCPU-minutes."]}}